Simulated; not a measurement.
{"formula": "WMo3", "space_group": "Pm-3n", "property": "relaxed structure and formation energy", "method": {"name": "r²SCAN", "program": "dft", "known_error": "On alloys and other crystals with few anions or none in our tests, it missed measured formation enthalpies by 0.05 eV per atom and volumes by 1.5% on average. Its competing phases and elements may have used any of our builds. Put on one zero, their energies agreed within 0.13 meV per atom in nine of ten, but about one magnetic run in fifty ended in another state."}, "notes": ["A learned potential took the relaxation's first steps, and DFT finished it. No distortion of lower symmetry was looked for, except any that an order of spins or orbitals brings, so the crystal may be unstable against one.", "The values with spin–orbit coupling rest on a further run, with no atom moved. All the others leave it out.", "The hull is built from a list of measured and predicted phases of these elements, in the same method. Most of those were relaxed by a learned potential and then loosely by DFT, which in a few left the potential's cell as it was.", "In our tests the cohesive energies of 22 transition metals missed by 0.4 eV per atom on average, and a compound carries its elements' errors in proportion.", "The states at the Fermi level are averaged over about 0.1 eV.", "The formation energy is relative to bcc W and bcc Mo."], "caution": "Some of these results are doubtful; see the notes after them.", "structure": {"cell": {"a": 5.034}, "sites": [["W", "2a", 0, 0, 0], ["Mo", "6c", 0.25, 0, 0.5]], "relaxed_in": "r²SCAN", "before_relaxation": {"source": "a calculated one from the Alexandria database", "space_group": "Pm-3n", "cell": {"a": 5.058}, "sites": [["W", "2a", 0, 0, 0], ["Mo", "6c", 0.25, 0, 0.5]]}}, "values": {"formation_energy_eV_per_atom": 0.102, "energy_above_hull_meV_per_atom": 105, "cohesive_energy_eV_per_atom": 6.11, "band_gap_eV": 0.0, "states_at_fermi_level_per_eV_per_atom": 0.45, "unenhanced_sommerfeld_coefficient_mJ_per_K2_per_mol_of_atoms": 1.06, "density_g_per_cm3": 12.28, "volume_Å3_per_atom": 15.95, "magnetic_order": "none", "formation_energy_with_spin_orbit_eV_per_atom": 0.103, "band_gap_with_spin_orbit_eV": 0.0, "states_at_fermi_level_with_spin_orbit_per_eV_per_atom": 0.45, "dimensions_of_bonding": 3, "is_polar": false, "nearest_neighbours_Å": {"Mo–Mo": 2.52, "W–Mo": 2.81}, "neighbours": {"W": "12 Mo at 2.81 Å [icosahedron]", "Mo": "10 Mo (2 at 2.52 and 8 at 3.08 Å) and 4 W at 2.81 Å"}, "lowest_mixture_of_other_formulas": [{"formula": "WMo", "space_group": "Pm-3m", "share_of_atoms": 0.5, "formation_energy_eV_per_atom": -0.008, "structure_is_from": "OQMD"}, {"formula": "Mo", "share_of_atoms": 0.5}], "energy_above_that_mixture_meV_per_atom": 105}, "notes_on_the_results": {"notes": ["Another structure of this formula, one from OQMD in space group Fm-3m, lies 104 meV per atom below the crystal. That structure has a formation energy of −0.002 eV per atom and 15.7 Å³ per atom, and is listed with 4 atoms in its primitive cell. On its own mesh of k-points, that structure's gap is zero in r²SCAN.", "No lower state came from starting with parallel spins."]}, "run_times": {"relaxation_and_ground_state": ["The learned potential PET-MAD, first guess at the structure, which DFT may not use (8 atoms): 7 s on 4 vCPUs (AMD EPYC).", "r²SCAN single point, 5 runs (8 atoms): from 6 s (256 k-points, light settings) to 9 s (686 k-points) on 4 vCPUs (AMD EPYC), summing to 39 s.", "r²SCAN relaxation (8 atoms, 500 k-points, 4 steps): 13 s on 4 vCPUs (AMD EPYC).", "r²SCAN single point with band energies, 2 runs (8 atoms, 500 k-points, bands at 78 k-points): 12 to 15 s each on 4 vCPUs (AMD EPYC).", "r²SCAN single point with density of states (8 atoms, 128 k-points, 1,024-point k-mesh for the density of states): 10 s on 4 vCPUs (AMD EPYC).", "r²SCAN+SOC single point with density of states (8 atoms, 128 k-points, 1,024-point k-mesh for the density of states): 10 s on 16 vCPUs (AMD EPYC).", "Together these used 9.1 vCPU-minutes."]}}